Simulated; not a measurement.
{"material": "amorphous SiO₂/largely crystalline HfO₂ with an oxide layer of 75% Ac and 25% Y", "family": "dipole layers between amorphous silica and largely crystalline hafnia", "design": {"dopant": "Y", "codopant": "Ac", "share": 75}, "added_cations_1e14_per_cm2": {"Ac": 5.44, "Y": 1.81}, "method": "Learned potentials made this structure. NEP89 quenched the two films, and PET-MAD relaxed them, and then, with every mass set to 25 u, melted the middle of the stack at 5000 K, held it at 3200 K for 4.5 ps, cooled it to 1400 K in 9 ps and then to 100 K, and relaxed it. r²SCAN at 500 eV (PAW, Γ point, dipole correction) then relaxed it for up to 12 steps, towards 0.12 eV/Å. Atoms tagged 0 stayed where the potentials put them, and those tagged 2 moved as one body. The undoped stacks' and crystalline oxides' values were calculated beforehand in the DFT code, with the same PAW files. A threshold shift is the vacuum step of a blank, which is the same stack with a layer of HfO₂, less this stack's.", "check_against_measurements": "This method missed its check: for six elements, differences between mean shifts were 0.32 V off, where 0.25 was allowed and predicting no change gives 0.44. That supports a large change's direction, and not its size. The other quantities are unchecked. No measured shift was compared for Ac. Measured with Y alone, in other stacks: −0.14 V for 0.1 nm of its oxide, and −0.22 V for 0.7 nm (Zheng et al., IEEE Transactions on Electron Devices, 2022).", "limits": "There is no silicon channel, gate metal or fixed charge, and the layer was put at the interface by hand. The potentials have no explicit long-range electrostatics. PET-MAD's energies favour large dipoles more than r²SCAN's do, so it probably exaggerates differences between layers. The slab's free faces can set its gap. The melt's height is fixed by an assumed volume for each oxide, which the added thickness mostly repeats.", "note": "This is one small glass. Its step scatters from glass to glass by 0.6 to 1.2 V, depending on the layer, so only the mean of many is a prediction. A state's shares are as the DFT code divides it among the atoms, and another division would give other shares.", "zero_of_the_shifts": "The blank only adds HfO₂ to HfO₂, which should shift nothing, yet its vacuum step lies 0.26 ± 0.05 V from that of the stack with no layer, for an unknown cause. So the zero of these shifts is unsure by about that much, and those from the blank were mostly more negative than the measured ones.", "threshold_shift_of_all_cells_V": {"mean": -0.555, "standard_error": 0.07, "cells": 128, "mean_from_the_stack_with_no_layer": -0.291}, "r2SCAN": {"vacuum_step_hafnia_less_silica_eV": -0.727, "slab_gap_eV": 3.929, "highest_filled_state_shares": {"O": 0.92, "Si": 0.0, "Hf": 0.04, "Ac": 0.04, "Y": 0.0}, "lowest_empty_state_shares": {"O": 0.44, "Si": 0.0, "Hf": 0.56, "Ac": 0.01, "Y": 0.0}, "threshold_shift_V": -0.948, "largest_force_left_eV_per_angstrom": 0.099, "dopants": {"Ac": {"effective_coordination_number": 6.16, "oxygen_bond_angstrom": 2.568, "share_of_its_oxygens_on_Si": 0.33, "share_of_its_oxygens_on_Hf": 0.7}, "Y": {"effective_coordination_number": 4.55, "oxygen_bond_angstrom": 2.202, "share_of_its_oxygens_on_Si": 0.6, "share_of_its_oxygens_on_Hf": 0.5}}, "Si_O_Si_bridges": 42, "oxygens_on_one_Si": 12, "O_O_bonds": 0}, "structure_from_the_learned_potentials": {"cell_angstrom": [10.5, 10.5, 30.0], "elements": "O O O Si O O O Si Si Si O O O O Si O O O O O O O O O O Si Si O O O Si Si O Si O O Si O O O Si Si Si O Si O O Si O O O O O O O O Si O Si O O Si Si O Si O Si Si O Si O O O Hf O O Hf O O Hf O O O Hf O O Hf Hf Hf O O Hf Hf O O O Hf Hf O O O O O O O Hf O Hf Hf Hf O O O O O O O Hf O O Hf O O Hf O Hf O O O Hf Hf O Hf O O O O O O O O Hf Hf O Ac Y Ac O Y Ac O O O Ac O O O O Ac O O O Ac O", "tags": "10011101101011011000001010011010111000100000101001110010001011000011011122122111111212222111221121222212211112121222111122112111111121211222212111111111111111111111", "positions_angstrom": [[7.15, 1.411, 13.864], [8.244, 7.063, 5.246], [1.873, 1.411, 7.065], [1.805, 3.54, 11.547], [1.204, 5.021, 12.007], [2.51, 6.28, 10.195], [1.326, 9.439, 7.334], [6.94, 6.167, 10.915], [9.909, 2.661, 9.701], [7.905, 9.722, 8.541], [8.798, 3.303, 14.812], [9.821, 8.393, 6.524], [7.212, 7.637, 11.528], [3.094, 3.766, 10.572], [4.308, 3.884, 6.454], [2.158, 2.747, 12.92], [5.557, 3.325, 10.376], [9.495, 9.501, 8.871], [7.973, 9.884, 5.33], [5.726, 4.216, 5.731], [7.394, 2.097, 5.598], [3.8, 10.243, 7.559], [0.733, 2.792, 10.605], [7.485, 3.846, 7.647], [7.457, 6.002, 9.394], [7.238, 3.66, 6.034], [0.405, 1.994, 6.814], [9.704, 1.506, 13.004], [7.351, 4.815, 11.782], [1.698, 5.361, 7.801], [7.132, 9.279, 11.419], [2.68, 9.256, 8.182], [5.325, 5.843, 11.213], [1.855, 9.437, 11.36], [9.053, 1.494, 10.458], [7.784, 0.582, 7.66], [1.443, 4.853, 6.27], [3.001, 4.612, 5.76], [5.173, 3.588, 13.01], [8.394, 4.509, 5.256], [8.338, 4.94, 8.505], [3.43, 1.327, 7.455], [1.965, 6.646, 8.74], [0.536, 7.417, 8.797], [6.621, 8.256, 16.517], [4.382, 4.26, 8.058], [9.232, 4.121, 9.577], [0.031, 8.687, 7.927], [7.431, 8.528, 7.503], [2.39, 9.559, 9.803], [5.875, 9.78, 12.283], [8.042, 8.306, 17.328], [0.649, 3.451, 6.177], [0.347, 5.81, 5.467], [6.992, 9.698, 9.856], [4.195, 2.248, 6.367], [9.213, 5.822, 5.782], [9.158, 5.789, 7.409], [5.765, 4.285, 11.712], [9.852, 1.128, 5.934], [1.279, 7.92, 11.694], [9.581, 0.562, 11.676], [8.248, 0.815, 6.106], [3.086, 7.684, 8.121], [8.273, 8.459, 6.087], [10.147, 2.132, 8.21], [1.998, 6.449, 11.725], [4.202, 3.374, 9.445], [3.798, 1.894, 8.927], [8.636, 1.804, 14.254], [6.642, 7.449, 15.135], [8.536, 9.872, 11.957], [9.252, 1.05, 22.478], [5.328, 9.887, 23.179], [2.198, 0.608, 16.892], [4.054, 2.744, 24.377], [5.527, 6.207, 22.867], [10.383, 10.217, 20.399], [9.575, 7.981, 22.067], [1.077, 4.418, 20.294], [8.01, 3.074, 20.023], [7.872, 6.142, 19.155], [7.392, 6.72, 21.819], [2.948, 7.77, 24.123], [3.467, 9.067, 18.25], [1.16, 4.42, 22.684], [5.421, 2.674, 22.836], [7.881, 1.007, 24.015], [0.49, 6.416, 22.666], [3.593, 6.172, 18.863], [0.365, 2.642, 20.869], [3.408, 7.192, 17.111], [2.707, 4.423, 23.986], [3.508, 9.725, 24.572], [9.045, 3.908, 22.266], [5.097, 6.396, 20.776], [0.089, 2.618, 22.943], [3.966, 0.576, 20.357], [6.127, 8.156, 23.668], [6.976, 5.995, 24.364], [3.914, 4.327, 22.341], [6.442, 4.393, 22.46], [4.292, 6.004, 15.674], [8.842, 9.528, 23.977], [1.253, 8.365, 23.214], [8.117, 5.046, 20.736], [10.03, 5.695, 20.692], [9.373, 1.467, 20.05], [4.407, 4.585, 20.097], [8.102, 7.629, 23.538], [7.732, 0.466, 19.27], [9.25, 2.677, 24.496], [3.404, 3.365, 16.731], [1.576, 2.753, 24.549], [1.678, 6.178, 24.428], [1.232, 0.761, 23.008], [5.28, 9.605, 20.96], [1.461, 9.814, 18.822], [2.318, 1.164, 19.331], [10.466, 9.337, 17.59], [10.339, 9.857, 22.415], [3.981, 7.797, 22.465], [2.603, 9.56, 20.717], [6.477, 2.192, 18.917], [6.265, 0.064, 24.754], [1.997, 2.584, 17.77], [3.712, 8.741, 15.69], [0.476, 4.146, 18.372], [2.762, 3.676, 19.534], [3.157, 7.617, 20.407], [9.475, 3.237, 16.741], [10.036, 1.645, 18.194], [8.014, 4.321, 23.862], [1.678, 6.446, 16.441], [6.545, 0.946, 22.45], [2.064, 6.147, 21.198], [5.75, 4.13, 18.696], [6.775, 2.76, 24.345], [9.406, 6.053, 23.874], [3.931, 0.948, 22.501], [4.132, 6.035, 24.386], [4.176, 10.445, 16.702], [2.807, 1.143, 24.147], [6.23, 9.844, 16.466], [4.694, 7.949, 13.649], [8.654, 10.479, 17.195], [6.798, 8.206, 19.735], [4.047, 0.882, 14.87], [5.201, 1.326, 13.145], [2.449, 4.68, 14.914], [2.879, 9.863, 12.544], [0.57, 10.451, 11.541], [7.521, 2.49, 17.216], [6.416, 5.011, 16.511], [8.818, 5.075, 16.768], [3.036, 6.442, 12.951], [5.106, 2.492, 20.652], [0.875, 2.914, 15.976], [10.131, 6.819, 17.891], [1.457, 7.796, 19.211], [9.394, 0.9, 15.407], [5.662, 7.423, 17.567], [1.512, 0.879, 14.429], [4.95, 0.886, 18.49]]}, "structure_after_r2SCAN": {"cell_angstrom": [10.5, 10.5, 30.0], "elements": "O O O Si O O O Si Si Si O O O O Si O O O O O O O O O O Si Si O O O Si Si O Si O O Si O O O Si Si Si O Si O O Si O O O O O O O O Si O Si O O Si Si O Si O Si Si O Si O O O Hf O O Hf O O Hf O O O Hf O O Hf Hf Hf O O Hf Hf O O O Hf Hf O O O O O O O Hf O Hf Hf Hf O O O O O O O Hf O O Hf O O Hf O Hf O O O Hf Hf O Hf O O O O O O O O Hf Hf O Ac Y Ac O Y Ac O O O Ac O O O O Ac O O O Ac O", "tags": "10011101101011011000001010011010111000100000101001110010001011000011011122122111111212222111221121222212211112121222111122112111111121211222212111111111111111111111", "positions_angstrom": [[7.226, 1.635, 13.586], [8.244, 7.063, 5.246], [1.873, 1.411, 7.065], [1.789, 3.542, 11.482], [1.157, 5.014, 11.927], [2.526, 6.289, 10.174], [1.326, 9.439, 7.334], [6.94, 6.233, 10.88], [9.884, 2.658, 9.689], [7.905, 9.722, 8.541], [8.884, 3.517, 14.551], [9.821, 8.393, 6.524], [7.21, 7.698, 11.495], [3.048, 3.814, 10.481], [4.308, 3.884, 6.454], [2.234, 2.728, 12.793], [5.527, 3.349, 10.396], [9.495, 9.501, 8.871], [7.973, 9.884, 5.33], [5.726, 4.216, 5.731], [7.394, 2.097, 5.598], [3.8, 10.243, 7.559], [0.72, 2.772, 10.558], [7.485, 3.846, 7.647], [7.474, 6.028, 9.369], [7.238, 3.66, 6.034], [0.405, 1.994, 6.814], [9.789, 1.624, 12.834], [7.317, 4.893, 11.774], [1.698, 5.361, 7.801], [7.156, 9.344, 11.402], [2.68, 9.256, 8.182], [5.315, 5.922, 11.112], [1.808, 9.391, 11.318], [9.009, 1.475, 10.382], [7.784, 0.582, 7.66], [1.443, 4.853, 6.27], [3.001, 4.612, 5.76], [5.088, 3.766, 12.992], [8.394, 4.509, 5.256], [8.338, 4.94, 8.505], [3.43, 1.327, 7.455], [1.965, 6.646, 8.74], [0.536, 7.417, 8.797], [6.793, 8.418, 16.228], [4.382, 4.26, 8.058], [9.217, 4.123, 9.579], [0.031, 8.687, 7.927], [7.431, 8.528, 7.503], [2.39, 9.547, 9.783], [5.899, 9.904, 12.209], [8.214, 8.484, 17.038], [0.649, 3.451, 6.177], [0.347, 5.81, 5.467], [6.989, 9.732, 9.836], [4.195, 2.248, 6.367], [9.213, 5.822, 5.782], [9.158, 5.789, 7.409], [5.725, 4.387, 11.683], [9.852, 1.128, 5.934], [1.168, 7.888, 11.609], [9.602, 0.586, 11.606], [8.248, 0.815, 6.106], [3.086, 7.684, 8.121], [8.273, 8.459, 6.087], [10.147, 2.132, 8.21], [1.942, 6.447, 11.676], [4.191, 3.379, 9.438], [3.798, 1.894, 8.927], [8.703, 2.015, 14.032], [6.828, 7.597, 14.857], [8.571, 9.894, 11.942], [9.422, 1.222, 22.171], [5.499, 10.058, 22.872], [2.368, 0.715, 16.726], [4.225, 2.916, 24.07], [5.698, 6.379, 22.56], [10.54, 10.39, 20.103], [9.735, 8.167, 21.757], [1.254, 4.608, 20.004], [8.175, 3.235, 19.748], [8.044, 6.267, 18.815], [7.576, 6.876, 21.512], [3.118, 7.942, 23.816], [3.653, 9.184, 18.054], [1.33, 4.592, 22.377], [5.592, 2.846, 22.529], [8.052, 1.179, 23.708], [0.66, 6.588, 22.359], [3.71, 6.294, 18.598], [0.524, 2.829, 20.574], [3.573, 7.298, 16.834], [2.878, 4.595, 23.679], [3.679, 9.896, 24.265], [9.212, 4.08, 21.969], [5.279, 6.574, 20.468], [0.26, 2.79, 22.636], [4.134, 0.727, 20.076], [6.297, 8.327, 23.361], [7.147, 6.166, 24.057], [4.084, 4.499, 22.034], [6.612, 4.564, 22.152], [4.479, 6.149, 15.419], [9.012, 9.7, 23.67], [1.424, 8.537, 22.907], [8.287, 5.212, 20.41], [10.192, 5.857, 20.398], [9.528, 1.648, 19.784], [4.571, 4.768, 19.787], [8.273, 7.801, 23.231], [7.884, 0.64, 19.02], [9.421, 2.849, 24.189], [3.618, 3.446, 16.567], [1.747, 2.925, 24.242], [1.848, 6.35, 24.12], [1.402, 0.933, 22.701], [5.453, 9.764, 20.683], [1.604, 9.978, 18.55], [2.467, 1.32, 19.116], [10.651, 9.542, 17.242], [10.509, 10.029, 22.108], [4.152, 7.969, 22.158], [2.759, 9.723, 20.462], [6.63, 2.369, 18.647], [6.436, 0.236, 24.447], [2.169, 2.72, 17.566], [3.786, 8.883, 15.479], [0.668, 4.28, 18.098], [2.93, 3.806, 19.307], [3.329, 7.806, 20.105], [9.669, 3.363, 16.467], [10.198, 1.798, 17.94], [8.184, 4.492, 23.555], [1.868, 6.558, 16.162], [6.715, 1.118, 22.143], [2.23, 6.342, 20.93], [5.936, 4.304, 18.434], [6.946, 2.931, 24.038], [9.577, 6.225, 23.567], [4.102, 1.12, 22.194], [4.303, 6.207, 24.078], [4.338, 10.555, 16.501], [2.977, 1.315, 23.84], [6.377, 10.002, 16.169], [4.737, 8.013, 13.477], [8.782, 10.647, 16.973], [6.996, 8.364, 19.448], [4.139, 0.993, 14.687], [5.242, 1.464, 12.994], [2.695, 4.673, 14.677], [2.847, 9.764, 12.483], [0.564, 10.441, 11.437], [7.696, 2.653, 16.966], [6.67, 5.177, 16.233], [9.072, 5.214, 16.471], [3.022, 6.475, 12.843], [5.281, 2.644, 20.368], [1.062, 2.982, 15.73], [10.324, 6.987, 17.539], [1.591, 7.974, 18.942], [9.446, 1.13, 15.206], [5.833, 7.599, 17.287], [1.565, 0.838, 14.352], [5.115, 1.044, 18.215]]}, "run_times": ["melt and quench of 2 cells with the learned potential PET-MAD, 64 runs (164 atoms): 2,298 to 8,428 s each on 4 vCPUs (AMD EPYC, Intel Xeon).", "r²SCAN relaxation, 128 runs (164 atoms): 363 to 3,059 s each on 16 vCPUs (AMD EPYC, Intel Xeon).", "HSE06 single point, 4 runs (164 atoms): 1,008 to 1,417 s each on 16 vCPUs (AMD EPYC, Intel Xeon)."]}